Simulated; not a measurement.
{"formula": "Rh2Zn11", "space_group": "I-43m", "property": "relaxed structure and formation energy", "method": {"name": "r²SCAN", "program": "dft", "known_error": "On alloys and other crystals with few anions or none in our tests, it missed measured formation enthalpies by 0.05 eV per atom and volumes by 1.5% on average. Its competing phases and elements may have used one too. Put on one zero, their energies agreed within 0.13 meV per atom in nine of ten, but about one magnetic run in fifty ended in another state."}, "notes": ["A learned potential took the relaxation's first steps, and DFT finished it. No distortion of lower symmetry was looked for, except any that an order of spins or orbitals brings, so the crystal may be unstable against one.", "The hull is built from a list of measured and predicted phases of these elements, in the same method. Most of those were relaxed by a learned potential and then loosely by DFT, which in a few left the potential's cell as it was.", "In our tests the cohesive energies of 22 transition metals missed by 0.4 eV per atom on average, and a compound carries its elements' errors in proportion.", "The states at the Fermi level are averaged over about 0.1 eV.", "A label such as Zn1 counts that element's sites, in the structure's order.", "The formation energy is relative to fcc Rh and hcp Zn.", "Our list of phases has no other structure of this formula, so none was compared."], "values": {"formation_energy_eV_per_atom": -0.275, "energy_above_hull_meV_per_atom": 0, "cohesive_energy_eV_per_atom": 2.36, "band_gap_eV": 0.0, "states_at_fermi_level_per_eV_per_atom": 0.28, "unenhanced_sommerfeld_coefficient_mJ_per_K2_per_mol_of_atoms": 0.66, "density_g_per_cm3": 8.47, "volume_Å3_per_atom": 13.96, "magnetic_order": "none", "dimensions_of_bonding": 3, "is_polar": false, "nearest_neighbours_Å": {"Rh–Zn": 2.58, "Zn–Zn": 2.59}, "neighbours": {"Rh": "12 Zn at 2.58 to 2.74 Å [icosahedron]", "Zn1": "9 Zn (3 at 2.62, 3 at 2.64 and 3 at 2.71 Å) and 3 Rh at 2.64 Å [icosahedron]", "Zn2": "11 Zn at 2.59 to 2.94 Å and 2 Rh at 2.74 Å", "Zn3": "2 Rh at 2.58 and 2.59 Å and 9 Zn at 2.59 to 2.94 Å"}, "lowest_mixture_of_other_formulas": [{"formula": "RhZn13", "space_group": "C2/m", "share_of_atoms": 0.538, "formation_energy_eV_per_atom": -0.144, "structure_is_from": "the Materials Project"}, {"formula": "RhZn3", "space_group": "I4/mmm", "share_of_atoms": 0.462, "formation_energy_eV_per_atom": -0.386, "structure_is_from": "Alexandria"}], "energy_above_that_mixture_meV_per_atom": -20}, "structure": {"cell": {"a": 8.987}, "sites": [["Rh", "8c", 0.1725, 0.1725, 0.1725], ["Zn", "8c", 0.3934, 0.3934, 0.3934], ["Zn", "12e", 0.3557, 0, 0], ["Zn", "24g", 0.1906, 0.1906, 0.4583]], "relaxed_in": "r²SCAN", "before_relaxation": {"source": "a calculated one from the Materials Project", "space_group": "I-43m", "cell": {"a": 8.999}, "sites": [["Rh", "8c", 0.1725, 0.1725, 0.1725], ["Zn", "8c", 0.3933, 0.3933, 0.3933], ["Zn", "12e", 0.3558, 0, 0], ["Zn", "24g", 0.1905, 0.1905, 0.4584]]}}, "notes_on_the_results": {"notes": ["The relaxed crystal is itself among the listed phases, one from the Materials Project, and the Materials Project or the COD lists a sample in its space group.", "No lower state came from starting with parallel spins."]}, "run_times": {"relaxation_and_ground_state": ["r²SCAN single point, 2 runs (26 atoms): 21 s (5×5×5 k-mesh, light settings) and 23 s (3×3×3 k-mesh, spin-polarised) on 4 vCPUs (AMD EPYC).", "r²SCAN single point, 3 runs (26 atoms): from 11 s (5×5×5 k-mesh, spin-polarised, light settings) to 18 s (7×7×7 k-mesh) on 16 vCPUs (AMD EPYC), summing to 42 s.", "r²SCAN relaxation (26 atoms, 5×5×5 k-mesh, 5 steps): 17 s on 16 vCPUs (AMD EPYC).", "r²SCAN single point with band energies (26 atoms, 5×5×5 k-mesh, bands at 47 k-points): 23 s on 16 vCPUs (AMD EPYC).", "Together these used 25 vCPU-minutes."]}}